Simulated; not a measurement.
{"formula": "VSiF6", "space_group": "R-3", "property": "surface energy and band edges", "of": {"face": "(0 1 -1 2)", "termination": "F, with 2 F at 1.15 Å beneath it as cut"}, "method": {"name": "r²SCAN+U (U = 1 eV on V) on a slab, with HSE06 for the band edges that are marked so", "program": "dft", "known_error": "Magnets with a gap are untested, and on ten faces of other crystals ionisation energies were on average 0.8 eV too low in r²SCAN and 0.4 eV off in HSE06, and up to 1.7 and 1.1 too low. No slab in those tests had a U."}, "notes": ["The slab was started in the crystal's magnetic order, and no other was tried at the face.", "The band edges are the crystal's own, and leave out the face's states in the gap.", "The moments are sizes, for each element's outermost atoms, however deep those lie. Each is within a sphere whose radius is about 0.4 of its atom's shortest bond, so a change in that bond at the face changes the value by that alone.", "The cut breaks 7.8 V–F (2.09 Å) bonds per nm², for the two new faces together.", "With a U, the d or f electrons at a face may have several states, and no other was sought.", "The slab is bare and stoichiometric. A learned potential (PET-OMat) chose its cut and starting positions, from which r²SCAN+U relaxed it, with its middle held. A reconstruction may have been missed.", "The remaining notes are on the crystal's structure and ground state.", "In our tests on five chlorides and bromides, the gap in r²SCAN with a U was up to 1.5 eV too narrow. We have tested no fluoride, whose gap may be several eV too narrow.", "r²SCAN+U can choose the wrong magnetic order, or give one to a crystal that really has none."], "caution": "The crystal's structure or ground state is in some doubt; see the notes after the results.", "structure": {"cell": {"a": 4.933, "c": 13.118}, "sites": [["V", "3a", 0, 0, 0], ["Si", "3b", 0, 0, 0.5], ["F", "18f", 0.027, 0.2925, 0.5744]], "relaxed_in": "r²SCAN+U (U = 1 eV on V)", "starting_structure": "a calculated one from the Alexandria database", "slab": {"atoms": 40, "thickness_A": 17.9, "surface_cell": {"a": 4.93, "b": 5.22, "gamma": 90.0}}}, "values": {"surface_energy_J_per_m2": 0.54, "ionisation_energy_eV": 5.79, "electron_affinity_eV": 1.96, "ionisation_energy_hse06_eV": 6.47, "electron_affinity_hse06_eV": 1.45, "gap_at_face_eV": 2.78, "empty_surface_states_below_conduction_bottom_eV": 1.05, "tensile_surface_stress_averaged_over_directions_N_per_m": 0.4, "outer_atoms_move_out_from_slab_middle_A": {"F": -0.04}, "moment_within_spheres_of_topmost_atoms_μB": {"V": 2.27}, "their_moment_within_spheres_in_the_crystal_μB": {"V": 2.31}}, "ground_state": {"method": "r²SCAN+U", "program": "dft", "energy_above_hull_meV_per_atom": 0, "magnetic_order": "ferromagnetic", "kind_of_order_is_decided_in_this_method": false}, "notes_on_the_results": {"notes": ["The remaining notes are on the crystal's structure and ground state.", "The magnetic order is undecided, since the lowest states are too close to rank with confidence.", "The gap depends on the order: in r²SCAN+U and on the same k-points, another state, with opposed spins and no net moment, has a gap that is 0.12 eV wider."]}, "run_times": {"this_property": ["The learned potential PET-OMat, first guess at the structure, which DFT may not use (8 atoms): 9 s on 4 vCPUs (AMD EPYC).", "The learned potential PET-OMat, screening and relaxations of candidate slabs, 3 runs (at most 96 atoms): from 56 s (1 face) to 8.4 min (14 faces) on 16 vCPUs, summing to 11 min.", "r²SCAN+U relaxation in a fixed cell, 6 runs (spin-polarised, cell with vacuum): from 25 s (24 atoms, 16 k-points, 5 steps) to 44 s (40 atoms, 12 k-points, 6 steps) on 16 vCPUs (AMD EPYC), summing to 3.6 min.", "r²SCAN+U single point, 9 runs (spin-polarised, cell with vacuum): from 10 s (24 atoms, 9 k-points) to 41 s (64 atoms, 12 k-points) on 16 vCPUs (AMD EPYC), summing to 3.4 min.", "r²SCAN+U single point, 3 runs (8 atoms, spin-polarised): from 11 s (150 k-points) to 14 s (140 k-points) on 4 vCPUs (AMD EPYC), summing to 36 s.", "r²SCAN+U single point with band energies, 3 runs (spin-polarised, cell with vacuum): from 72 s (40 atoms, 20 k-points, bands at 38 k-points) to 88 s (64 atoms, 12 k-points, bands at 29 k-points) on 16 vCPUs (AMD EPYC), summing to 4.0 min.", "r²SCAN+U single point with band energies, 2 runs (8 atoms, bands at 1 k-point, spin-polarised): 5 s (4×4×4 k-mesh) and 7 s (98 k-points) on 4 vCPUs (AMD EPYC).", "HSE06 single point (8 atoms, 4×4×4 k-mesh, spin-polarised): 12 s on 16 vCPUs (AMD EPYC).", "HSE06 single point, 3 runs (spin-polarised, cell with vacuum): from 61 s (24 atoms, 9 k-points) to 1.8 min (40 atoms, 6 k-points) on 16 vCPUs (AMD EPYC), summing to 4.2 min.", "Together these used 7.0 vCPU-hours.", "These runs were for 3 cuts of its faces together."]}}